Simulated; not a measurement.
{"formula": "BiCdF6", "space_group": "P-31c", "property": "relaxed structure and formation energy", "method": {"name": "r²SCAN", "program": "dft", "known_error": "On oxides and halides in our tests, it missed measured formation enthalpies by 0.07 eV per atom and volumes by 1% on average. Its competing phases and elements may have used any of our builds. Put on one zero, their energies agreed within 0.13 meV per atom in nine of ten, but about one magnetic run in fifty ended in another state."}, "notes": ["A learned potential took the relaxation's first steps, and DFT finished it. No distortion of lower symmetry was looked for, except any that an order of spins or orbitals brings, so the crystal may be unstable against one.", "The values with spin–orbit coupling rest on a further run, with no atom moved and the spins started along c. All the others leave it out. In our tests on four compounds of Pb, formation energies lay 0.12 eV per atom below measured enthalpies on average without the coupling, and 0.03 below with it.", "The hull is built from a list of measured and predicted phases of these elements, in the same method. Most of those were relaxed by a learned potential and then loosely by DFT, which in a few left the potential's cell as it was.", "Without spin–orbit coupling, which lowers free atoms of Tl, Pb, Bi and Po, the cohesive energy is too high.", "The formation energy is relative to rhombohedral Bi, hcp Cd and F₂ molecules.", "Its gap is called direct or indirect in the zone of the magnetic cell, which is twice as large as the crystal's primitive cell and folds its bands.", "r²SCAN can choose the wrong magnetic order, or give one to a crystal that really has none."], "caution": "Some of these results are doubtful; see the notes after them.", "values": {"formation_energy_eV_per_atom": -2.261, "energy_above_hull_meV_per_atom": 73, "cohesive_energy_eV_per_atom": 3.34, "band_gap_eV": 0.06, "gap_is_direct": false, "least_direct_gap_eV": 0.15, "density_g_per_cm3": 5.47, "volume_Å3_per_atom": 16.51, "magnetic_order": "antiferromagnetic", "kind_of_order_is_decided_in_this_method": false, "net_moment_μB_per_formula_unit": 0.0, "formation_energy_with_spin_orbit_eV_per_atom": -2.188, "band_gap_with_spin_orbit_eV": 0.06, "dimensions_of_bonding": 3, "is_polar": false, "nearest_neighbours_Å": {"Bi–F": 2.14, "Cd–F": 2.21}, "neighbours": {"Bi": "6 F at 2.14 Å [BiF₆ octahedron]", "Cd": "6 F at 2.21 Å [CdF₆ octahedron, angles 86 to 98°]", "F": "1 Bi at 2.14 Å and 1 Cd at 2.21 Å (Bi–F–Cd 139°)"}, "lowest_mixture_of_other_formulas": [{"formula": "Bi2CdF12", "space_group": "P-1", "share_of_atoms": 0.469, "formation_energy_eV_per_atom": -2.09, "structure_is_by_analogy": true}, {"formula": "CdF2", "space_group": "Fm-3m", "share_of_atoms": 0.281, "formation_energy_eV_per_atom": -2.495, "structure_is_from": "the Materials Project"}, {"formula": "BiF3", "space_group": "Pnma", "share_of_atoms": 0.25, "formation_energy_eV_per_atom": -2.612, "structure_is_from": "the Materials Project"}], "energy_above_that_mixture_meV_per_atom": 73}, "structure": {"cell": {"a": 5.387, "c": 10.511}, "sites": [["Bi", "2b", 0, 0, 0], ["Cd", "2c", "1/3", "2/3", 0.25], ["F", "12i", 0.0222, 0.3294, 0.1209]], "relaxed_in": "r²SCAN", "before_relaxation": {"source": "a calculated one from the Alexandria database", "space_group": "P-31c", "cell": {"a": 5.624, "c": 10.546}, "sites": [["Bi", "2b", 0, 0, 0], ["Cd", "2c", "1/3", "2/3", 0.25], ["F", "12i", 0.0395, 0.3295, 0.121]]}}, "notes_on_the_results": {"notes": ["Through its 6 F, Bi shares corners with 6 Cd. Through its 6 F, Cd shares corners with 6 Bi.", "Another structure of this formula, one built by analogy with a form of BiZnF₆, in space group R-3, is level with the crystal, and its volume is about 15% larger.", "The magnetic order is undecided, since the lowest states are too close to rank with confidence.", "Spin–orbit coupling changes the gap by at most a third, and on average narrows the direct gaps by under a third of the least one, so the bands are taken not to be inverted by it. Its band edges weren't searched for again with spin–orbit coupling, so its gap with that may be too wide.", "In r²SCAN, a gap as narrow as this crystal's is often half the real one, or less.", "By the formula's charges, its Bi has a partly filled s shell, so in the real crystal those ions may split into two valences, and have no moments. In our tests the lowest forms of BaBiO₃, SrBiO₃ and BiO₂ had two Bi sites and no moments."]}, "run_times": {"relaxation_and_ground_state": ["The learned potential PET-MAD, first guess at the structure, which DFT may not use (16 atoms): 12 s on 4 vCPUs (AMD EPYC).", "r²SCAN single point, 7 runs (16 atoms): from 6 s (75 k-points, light settings) to 19 s (96 k-points, spin-polarised, light settings) on 4 vCPUs (Intel Xeon), summing to 91 s.", "r²SCAN single point, 7 runs: from 9 s (16 atoms, 405 k-points) to 75 s (32 atoms, 250 k-points, spin-polarised) on 16 vCPUs, summing to 3.0 min.", "r²SCAN relaxation, 2 runs (16 atoms, 196 k-points): 15 s (7 steps) and 21 s (spin-polarised, 6 steps) on 16 vCPUs (Intel Xeon).", "r²SCAN single point with band energies, 4 runs (32 atoms, spin-polarised): from 49 s (250 k-points, bands at 11 k-points) to 3.6 min (250 k-points, bands at 128 k-points) on 16 vCPUs, summing to 7.0 min.", "r²SCAN+SOC single point with band energies (32 atoms, 54 k-points, bands at 13 k-points): 95 s on 16 vCPUs (Intel Xeon).", "Together these used 3.4 vCPU-hours."]}}